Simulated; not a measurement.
{"formula": "SrZn2AsN", "space_group": "Cmcm", "property": "band gap under pressure", "method": {"name": "r²SCAN, from cells of slightly less and more volume with the shape and atoms relaxed, at 0 K", "program": "dft", "known_error": "In our tests of r²SCAN on nine mostly stiff crystals without moments, the gap's dE/d ln V was on average 1.0 eV from the measured one and its dE/dP 7 meV per GPa, though a soft crystal's error per GPa can be many times that."}, "caution": "Some of these results are doubtful; see the notes after them.", "values": {"gap_slope_with_pressure_meV_per_GPa": -12.6, "gap_slope_with_log_volume_eV": 0.97, "least_direct_gap_slope_with_log_volume_eV": -3.73, "hydrostatic_bulk_modulus_GPa": 77.2}, "structure": {"cell": {"a": 3.914, "b": 12.278, "c": 7.298}, "sites": [["Sr", "4c", 0, 0.4609, 0.25], ["Zn", "8f", 0, 0.1503, 0.0591], ["As", "4c", 0, 0.7319, 0.25], ["N", "4a", 0, 0, 0]], "relaxed_in": "r²SCAN", "starting_structure": "a calculated one from the Alexandria database"}, "ground_state": {"method": "r²SCAN", "program": "dft", "energy_above_hull_meV_per_atom": 48, "band_gap_eV": 0.29, "magnetic_order": "none"}, "notes_on_the_results": {"notes": ["With 1% less and more volume (steps of 0.01 in ln V), and the shape and atoms relaxed, the pressure changes by +0.79 and −0.75 GPa, which is a bulk modulus of 77.2 GPa. Each 1% of volume changes a by 0.32%, b by 0.32% and c by 0.36%.", "The r²SCAN gap changes by −9 meV when squeezed and by +10 meV when stretched, so dE/d ln V is 0.97 eV and dE/dP is −12.6 meV per GPa.", "The least direct gap changes by +38 meV when squeezed and by −37 meV when stretched, so its dE/d ln V is −3.73 eV and its dE/dP is 48.4 meV per GPa.", "A slope of under 1 eV in the volume is within the method's error, so even its sign is unsure.", "The remaining notes are on the crystal's structure and ground state.", "In r²SCAN, a gap as narrow as this crystal's is often half the real one, or less."]}, "run_times": {"this_property": ["r²SCAN relaxation in a fixed cell, 6 runs (10 atoms, 240 k-points): from 7 s to 14 s (both of those: 4 steps) on 16 vCPUs, summing to 63 s.", "r²SCAN single point with band energies, 3 runs (10 atoms, 144 k-points): from 6 s (bands at 168 k-points) to 15 s (bands at 167 k-points) on 16 vCPUs, summing to 34 s.", "Together these used 26 vCPU-minutes."]}}